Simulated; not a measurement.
{"material": "amorphous SiO₂/largely crystalline HfO₂ with an oxide layer of 50% C and 50% Ca", "family": "dipole layers between amorphous silica and largely crystalline hafnia", "design": {"dopant": "C", "codopant": "Ca", "share": 50}, "added_cations_1e14_per_cm2": {"C": 3.63, "Ca": 3.63}, "method": "Learned potentials made this structure. NEP89 quenched the two films, and PET-MAD relaxed them, and then, with every mass set to 25 u, melted the middle of the stack at 5000 K, held it at 3200 K for 4.5 ps, cooled it to 1400 K in 9 ps and then to 100 K, and relaxed it. r²SCAN at 500 eV (PAW, Γ point, dipole correction) then relaxed it for up to 12 steps, towards 0.12 eV/Å. Atoms tagged 0 stayed where the potentials put them, and those tagged 2 moved as one body. The undoped stacks' and crystalline oxides' values were calculated beforehand in the DFT code, with the same PAW files. A threshold shift is the vacuum step of a blank, which is the same stack with a layer of HfO₂, less this stack's. In trials with C alone, no chain of bonds joined the silica to the hafnia in 12 of 16 cells. The shift of such a cell is that of two separate faces with the oxide between them, and not of a bonded gate stack. About half of the carbon was free CO₂.", "check_against_measurements": "This method missed its check: for six elements, differences between mean shifts were 0.32 V off, where 0.25 was allowed and predicting no change gives 0.44. That supports a large change's direction, and not its size. The other quantities are unchecked. No measured shift was compared for C. No measured shift was compared for Ca.", "limits": "There is no silicon channel, gate metal or fixed charge, and the layer was put at the interface by hand. The potentials have no explicit long-range electrostatics. PET-MAD's energies favour large dipoles more than r²SCAN's do, so it probably exaggerates differences between layers. The slab's free faces can set its gap. The melt's height is fixed by an assumed volume for each oxide, which the added thickness mostly repeats.", "note": "This is one small glass. Its step scatters from glass to glass by 0.6 to 1.2 V, depending on the layer, so only the mean of many is a prediction. A state's shares are as the DFT code divides it among the atoms, and another division would give other shares.", "zero_of_the_shifts": "The blank only adds HfO₂ to HfO₂, which should shift nothing, yet its vacuum step lies 0.26 ± 0.05 V from that of the stack with no layer, for an unknown cause. So the zero of these shifts is unsure by about that much, and those from the blank were mostly more negative than the measured ones.", "threshold_shift_of_all_cells_V": {"mean": -0.777, "standard_error": 0.092, "cells": 124, "mean_from_the_stack_with_no_layer": -0.517}, "r2SCAN": {"vacuum_step_hafnia_less_silica_eV": -0.858, "slab_gap_eV": 4.384, "highest_filled_state_shares": {"O": 0.94, "Si": 0.0, "Hf": 0.03, "Ca": 0.03, "C": 0.01}, "lowest_empty_state_shares": {"O": 0.39, "Si": 0.0, "Hf": 0.61, "Ca": 0.0, "C": 0.0}, "threshold_shift_V": -0.933, "largest_force_left_eV_per_angstrom": 0.116, "dopants": {"C": {"effective_coordination_number": 2.68, "oxygen_bond_angstrom": 1.252, "share_of_its_oxygens_on_Si": 0.0, "share_of_its_oxygens_on_Hf": 0.55}, "Ca": {"effective_coordination_number": 4.72, "oxygen_bond_angstrom": 2.353, "share_of_its_oxygens_on_Si": 0.24, "share_of_its_oxygens_on_Hf": 0.57}}, "Si_O_Si_bridges": 47, "oxygens_on_one_Si": 2, "O_O_bonds": 0}, "structure_from_the_learned_potentials": {"cell_angstrom": [10.5, 10.5, 30.0], "elements": "O O Si O Si O Si O O O O Si O Si O O Si O O O O O O Si O O O O Si O O O Si Si Si O O Si O O Si O Si O O Si Si O O Si O Si Si O Si Si O O O O O O O O O O O Si O O Si Si Hf O O Hf O Hf Hf O O O O O O Hf O Hf O O O O O Hf Hf O Hf Hf O O Hf Hf O O Hf Hf Hf O O Hf O Hf O O O O O O Hf Hf O O O Hf O Hf O O O O O O O O O O O O Hf O O O Hf Hf O O Ca C Ca O O O O C C O O O O Ca O Ca C O", "tags": "11100011000100101010111111001111011110100100110001010000101110011011010122222211221222221121222212211121121121211122221212121121112111112112112111111111111111111111", "positions_angstrom": [[7.47, 2.924, 10.762], [3.49, 5.414, 10.271], [0.541, 6.189, 11.161], [10.055, 2.446, 9.273], [4.059, 4.326, 6.323], [10.076, 6.903, 8.114], [3.341, 6.136, 11.701], [7.876, 1.219, 12.715], [9.13, 8.247, 6.236], [6.52, 6.773, 8.078], [8.006, 0.011, 6.168], [4.372, 8.816, 10.873], [5.602, 4.932, 6.257], [1.937, 6.441, 6.015], [1.13, 7.269, 10.076], [5.473, 0.71, 6.905], [6.207, 5.414, 12.221], [7.048, 4.171, 8.31], [7.14, 6.733, 12.516], [9.766, 10.467, 8.021], [8.856, 0.306, 10.412], [5.605, 8.033, 10.225], [3.655, 9.575, 9.633], [3.034, 0.579, 9.661], [4.951, 3.34, 9.625], [9.764, 6.865, 11.915], [3.003, 5.303, 5.477], [2.064, 6.485, 7.64], [8.85, 0.104, 11.987], [6.614, 3.983, 12.967], [2.125, 3.31, 9.591], [4.629, 5.657, 12.616], [3.913, 1.186, 6.749], [8.308, 7.585, 11.731], [6.493, 3.831, 9.798], [10.052, 4.704, 17.142], [1.793, 5.871, 12.202], [9.46, 9.825, 6.531], [6.4, 5.229, 10.63], [7.665, 1.368, 8.362], [1.809, 9.397, 6.272], [8.078, 7.745, 10.123], [6.841, 5.403, 7.254], [6.835, 9.361, 8.281], [3.851, 6.813, 15.274], [0.628, 3.25, 10.228], [6.793, 7.977, 9.136], [0.389, 10.054, 5.747], [3.007, 0.001, 6.04], [4.057, 0.809, 12.344], [3.948, 2.685, 6.031], [3.527, 4.095, 9.342], [1.074, 7.456, 8.475], [0.328, 6.162, 5.71], [9.141, 1.09, 9.037], [9.542, 6.713, 6.588], [3.875, 1.375, 10.805], [3.537, 4.511, 7.804], [4.772, 9.831, 12.074], [4.906, 1.615, 13.366], [0.116, 4.777, 10.47], [3.166, 1.264, 8.195], [1.465, 8.93, 7.835], [0.809, 2.475, 11.649], [3.427, 7.73, 11.582], [2.218, 7.992, 5.51], [10.395, 0.16, 12.481], [7.848, 2.917, 12.39], [8.254, 5.712, 6.475], [1.518, 0.425, 10.281], [6.946, 0.243, 7.411], [1.191, 0.902, 11.831], [9.747, 8.85, 24.086], [2.743, 2.353, 22.517], [7.992, 4.757, 24.512], [7.996, 0.943, 22.997], [9.741, 2.355, 22.514], [4.494, 0.943, 23.0], [4.257, 5.102, 19.055], [0.645, 7.956, 16.829], [2.744, 7.6, 22.501], [0.995, 9.995, 24.518], [7.986, 1.173, 20.948], [7.998, 9.999, 24.518], [9.745, 5.073, 22.698], [6.246, 8.852, 24.09], [6.244, 10.327, 22.708], [0.997, 6.188, 22.98], [6.141, 1.092, 18.628], [2.581, 1.378, 18.679], [4.492, 9.998, 24.523], [10.042, 9.242, 19.31], [9.75, 7.601, 22.498], [2.746, 3.606, 24.099], [6.244, 3.609, 24.094], [7.993, 2.313, 24.47], [2.884, 2.388, 20.339], [9.743, 3.607, 24.096], [9.746, 10.327, 22.702], [9.794, 6.637, 18.681], [8.353, 4.855, 18.257], [9.07, 8.509, 17.538], [4.496, 2.311, 24.474], [4.752, 8.532, 19.781], [6.314, 7.322, 20.164], [0.995, 0.942, 22.996], [9.482, 2.508, 20.354], [0.985, 6.716, 20.767], [0.995, 7.552, 24.456], [9.649, 7.6, 20.398], [0.995, 4.751, 24.514], [0.946, 5.318, 18.491], [2.323, 4.129, 19.52], [2.765, 6.522, 18.716], [6.245, 5.074, 22.692], [7.998, 7.558, 24.452], [6.24, 2.354, 22.514], [2.747, 5.071, 22.7], [2.889, 7.732, 20.329], [7.996, 6.192, 22.978], [7.742, 3.51, 16.958], [4.496, 4.755, 24.514], [8.059, 6.405, 20.918], [2.745, 8.849, 24.088], [0.911, 1.486, 20.759], [6.22, 2.072, 20.367], [0.991, 2.308, 24.471], [4.44, 6.239, 20.847], [6.629, 1.352, 15.772], [10.046, 4.274, 19.643], [6.247, 7.604, 22.5], [2.167, 9.437, 19.73], [4.722, 3.451, 20.074], [4.444, 1.059, 20.871], [3.238, 3.57, 15.259], [7.668, 3.354, 19.626], [4.498, 7.558, 24.452], [8.323, 10.19, 16.867], [7.65, 1.53, 17.421], [2.745, 10.326, 22.705], [8.486, 5.882, 14.824], [7.738, 8.274, 19.146], [4.495, 6.19, 22.979], [0.846, 0.295, 18.958], [2.461, 0.596, 12.784], [7.994, 6.65, 16.885], [4.161, 10.253, 18.522], [1.434, 8.982, 16.866], [5.442, 3.012, 14.926], [9.142, 3.475, 13.075], [5.259, 8.645, 15.436], [4.161, 4.346, 17.115], [0.772, 10.134, 17.019], [8.342, 6.819, 15.615], [4.523, 7.739, 15.364], [6.197, 5.792, 18.84], [2.678, 8.971, 16.831], [9.655, 1.514, 18.628], [8.268, 9.116, 12.404], [10.047, 4.296, 14.943], [8.558, 8.071, 15.347], [7.218, 10.044, 14.752], [3.1, 4.18, 16.338], [1.964, 4.651, 16.7]]}, "structure_after_r2SCAN": {"cell_angstrom": [10.5, 10.5, 30.0], "elements": "O O Si O Si O Si O O O O Si O Si O O Si O O O O O O Si O O O O Si O O O Si Si Si O O Si O O Si O Si O O Si Si O O Si O Si Si O Si Si O O O O O O O O O O O Si O O Si Si Hf O O Hf O Hf Hf O O O O O O Hf O Hf O O O O O Hf Hf O Hf Hf O O Hf Hf O O Hf Hf Hf O O Hf O Hf O O O O O O Hf Hf O O O Hf O Hf O O O O O O O O O O O O Hf O O O Hf Hf O O Ca C Ca O O O O C C O O O O Ca O Ca C O", "tags": "11100011000100101010111111001111011110100100110001010000101110011011010122222211221222221121222212211121121121211122221212121121112111112112112111111111111111111111", "positions_angstrom": [[7.398, 2.917, 10.726], [3.448, 5.436, 10.269], [0.51, 6.215, 11.143], [10.055, 2.446, 9.273], [4.059, 4.326, 6.323], [10.076, 6.903, 8.114], [3.302, 6.14, 11.711], [7.828, 1.27, 12.712], [9.13, 8.247, 6.236], [6.52, 6.773, 8.078], [8.006, 0.011, 6.168], [4.363, 8.822, 10.876], [5.602, 4.932, 6.257], [1.937, 6.441, 6.015], [1.124, 7.299, 10.075], [5.473, 0.71, 6.905], [6.173, 5.45, 12.176], [7.048, 4.171, 8.31], [7.056, 6.8, 12.415], [9.766, 10.467, 8.021], [8.866, 0.361, 10.434], [5.6, 8.062, 10.218], [3.613, 9.566, 9.65], [2.985, 0.566, 9.643], [4.911, 3.347, 9.614], [9.732, 6.881, 11.897], [3.003, 5.303, 5.477], [2.064, 6.485, 7.64], [8.832, 0.144, 12.013], [6.58, 4.029, 12.922], [2.096, 3.328, 9.56], [4.591, 5.635, 12.614], [3.913, 1.186, 6.749], [8.283, 7.622, 11.702], [6.447, 3.845, 9.778], [9.383, 4.766, 16.796], [1.748, 5.898, 12.195], [9.46, 9.825, 6.531], [6.343, 5.25, 10.586], [7.665, 1.368, 8.362], [1.809, 9.397, 6.272], [8.09, 7.742, 10.083], [6.841, 5.403, 7.254], [6.835, 9.361, 8.281], [3.118, 7.17, 14.764], [0.609, 3.278, 10.218], [6.793, 7.977, 9.136], [0.389, 10.054, 5.747], [3.007, 0.001, 6.04], [4.029, 0.863, 12.273], [3.948, 2.685, 6.031], [3.496, 4.113, 9.344], [1.074, 7.456, 8.475], [0.328, 6.162, 5.71], [9.141, 1.09, 9.037], [9.542, 6.713, 6.588], [3.844, 1.39, 10.743], [3.537, 4.511, 7.804], [4.757, 9.868, 12.071], [4.947, 1.68, 13.228], [0.1, 4.81, 10.434], [3.166, 1.264, 8.195], [1.465, 8.93, 7.835], [0.826, 2.519, 11.638], [3.439, 7.736, 11.61], [2.218, 7.992, 5.51], [10.376, 0.225, 12.51], [7.79, 2.962, 12.341], [8.254, 5.712, 6.475], [1.481, 0.438, 10.284], [6.946, 0.243, 7.411], [1.166, 0.943, 11.832], [8.953, 9.1, 23.701], [1.95, 2.603, 22.132], [7.198, 5.007, 24.127], [7.202, 1.193, 22.612], [8.948, 2.605, 22.129], [3.7, 1.193, 22.615], [3.5, 5.327, 18.673], [-0.031, 7.929, 16.498], [1.95, 7.85, 22.115], [0.201, 10.245, 24.133], [7.217, 1.427, 20.574], [7.204, 10.249, 24.133], [8.952, 5.323, 22.313], [5.452, 9.102, 23.705], [5.45, 10.577, 22.323], [0.203, 6.438, 22.595], [5.391, 1.174, 18.385], [1.797, 1.576, 18.272], [3.698, 10.248, 24.138], [9.261, 9.458, 19.002], [8.956, 7.851, 22.113], [1.952, 3.856, 23.713], [5.451, 3.859, 23.708], [7.199, 2.563, 24.084], [2.103, 2.59, 19.94], [8.95, 3.857, 23.711], [8.953, 10.577, 22.317], [9.01, 6.814, 18.29], [7.622, 5.025, 17.772], [8.354, 8.783, 17.152], [3.703, 2.561, 24.089], [3.97, 8.741, 19.377], [5.551, 7.55, 19.736], [0.201, 1.192, 22.611], [8.724, 2.719, 19.964], [0.212, 6.922, 20.375], [0.201, 7.802, 24.071], [8.859, 7.777, 20.003], [0.202, 5.001, 24.129], [0.19, 5.538, 18.133], [1.56, 4.327, 19.098], [2.011, 6.735, 18.337], [5.451, 5.324, 22.307], [7.204, 7.808, 24.066], [5.446, 2.604, 22.128], [1.953, 5.321, 22.315], [2.122, 7.946, 19.948], [7.202, 6.442, 22.593], [6.88, 3.726, 16.478], [3.703, 5.005, 24.129], [7.248, 6.636, 20.54], [1.951, 9.099, 23.703], [0.134, 1.683, 20.367], [5.427, 2.286, 20.004], [0.197, 2.558, 24.086], [3.672, 6.454, 20.452], [5.646, 1.509, 15.719], [9.25, 4.504, 19.299], [5.453, 7.854, 22.114], [1.405, 9.639, 19.328], [3.944, 3.656, 19.653], [3.643, 1.293, 20.496], [2.654, 3.948, 14.759], [6.897, 3.45, 19.066], [3.705, 7.808, 24.066], [7.563, 10.458, 16.517], [6.869, 1.754, 17.186], [1.951, 10.576, 22.319], [8.381, 6.14, 14.536], [6.978, 8.481, 18.715], [3.702, 6.44, 22.594], [0.085, 0.481, 18.574], [2.461, 0.649, 12.762], [7.33, 6.79, 16.425], [3.42, 10.458, 18.087], [0.646, 9.02, 16.517], [5.012, 3.366, 14.81], [9.123, 3.555, 12.896], [4.479, 8.992, 15.227], [3.51, 4.599, 16.696], [-0.162, 10.094, 16.686], [7.916, 7.028, 15.257], [3.766, 8.09, 15.004], [5.422, 6.017, 18.428], [1.878, 9.177, 16.454], [8.938, 1.724, 18.246], [8.245, 9.152, 12.317], [10.018, 4.609, 14.649], [7.993, 8.305, 15.02], [6.364, 10.494, 14.383], [2.482, 4.483, 15.878], [1.326, 4.922, 16.25]]}, "run_times": ["melt and quench of 2 cells with the learned potential PET-MAD, 64 runs (164 atoms): 2,156 to 4,932 s each on 4 vCPUs (AMD EPYC, Intel Xeon).", "r²SCAN relaxation, 125 runs (164 atoms): 141 to 1,114 s each on 16 vCPUs (AMD EPYC, Intel Xeon).", "HSE06 single point, 4 runs (164 atoms): 451 to 696 s each on 16 vCPUs (AMD EPYC)."]}